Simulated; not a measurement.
{"formula": "C15H14O6", "space_group": "P2_1", "property": "band gap", "method": {"name": "HSE06, without phonons or spin–orbit coupling, but for the values that name the coupling", "program": "dft", "known_error": "In our tests on crystals of molecules or rare-gas atoms, HSE06's gap was 2 to 4.6 eV narrower than our G₀W₀'s and 3.8 narrower than one measured band gap, though 0.3 above one edge of absorption."}, "notes": ["HSE06's band edges were sought on its k-mesh, at points where the ground state's bands lie at or near their edges, and where its own levels pointed to a narrower gap. So a place that symmetry doesn't fix is usually taken from those bands, and is only rough.", "Coordinates of k are in the reciprocal axes of the conventional cell."], "caution": "The crystal's structure or ground state is in some doubt; see the notes after the results.", "values": {"band_gap_eV": 4.82, "gap_type": "indirect", "valence_top_at": "near k = (0.47, 0.27, −0.53)", "conduction_bottom_at": "zone-boundary point k = (0, 0, 0.5)", "least_direct_gap_eV": 4.87, "least_direct_gap_at": "zone-boundary point k = (0, 0, 0.5)", "band_gap_with_spin_orbit_eV": 4.82}, "structure": {"cell": {"a": 8.181, "b": 7.469, "c": 10.198, "beta": 96.73}, "sites": [["C", "2a", 0.005, -0.0129, 0.2234], ["C", "2a", 0.0471, 0.4427, 0.4422], ["C", "2a", 0.0574, 0.9019, 0.3574], ["C", "2a", 0.13, 0.983, 0.5824], ["C", "2a", 0.1331, 0.979, 0.1273], ["C", "2a", 0.1828, 0.8026, 0.0791], ["C", "2a", 0.1963, 0.9916, 0.4515], ["C", "2a", 0.2071, 1, 0.704], ["C", "2a", 0.2409, 0.1414, 0.1234], ["C", "2a", 0.3482, 0.771, 0.0334], ["C", "2a", 0.3725, 0.913, 0.4527], ["C", "2a", 0.3884, 0.7822, 0.345], ["C", "2a", 0.4835, 0.8516, 0.26], ["C", "2a", 0.5011, 0.7917, 0.1257], ["C", "2a", 0.4522, 0.5242, 0.6874], ["H", "2a", -0.0317, 0.1261, 0.2373], ["H", "2a", 0.1046, 0.4153, 0.82], ["H", "2a", 0.0842, 0.7603, 0.3439], ["H", "2a", 0.126, 0.6824, 0.1145], ["H", "2a", 0.1391, 0.9871, 0.7888], ["H", "2a", 0.1665, 0.25, 0.0757], ["H", "2a", 0.2053, 0.1325, 0.4232], ["H", "2a", 0.285, 0.1891, 0.2223], ["H", "2a", 0.3386, 0.0223, 0.7225], ["H", "2a", 0.3459, 0.1157, 0.0694], ["H", "2a", 0.325, 0.6549, 0.337], ["H", "2a", 0.356, 0.7887, 0.9285], ["H", "2a", 0.4143, 0.8588, 0.5503], ["H", "2a", 0.3868, 0.3279, 0.9155], ["O", "2a", 0.0873, 0.4055, 0.5711], ["O", "2a", 0.0714, 0.9142, 0.9968], ["O", "2a", 0.149, 0.4388, 0.3648], ["O", "2a", 0.3608, 0.6292, 0.7317], ["O", "2a", 0.4359, 0.6182, 0.0901], ["O", "2a", 0.4837, 0.0557, 0.4278]], "relaxed_in": "r²SCAN+rVV10", "starting_structure": "a measured one from the Crystallography Open Database"}, "ground_state": {"method": "r²SCAN+rVV10", "program": "dft", "energy_above_hull_meV_per_atom": 313, "band_gap_eV": 3.74, "magnetic_order": "none"}, "notes_on_the_results": {"notes": ["Spin–orbit coupling doesn't change the gap in r²SCAN on this structure, and so is taken not to change HSE06's.", "The remaining notes are on the crystal's structure and ground state.", "The crystal's relaxation moved far from the starting structure.", "Its volume ends 7% smaller and its cell's a ends 8% shorter than in the measured structure from which it began. The calculation leaves out thermal and zero-point expansion."]}, "run_times": {"this_property": ["HSE06 single point with band energies (70 atoms, 8 k-points, bands at 5 k-points): 34 s on 16 vCPUs (AMD EPYC).", "r²SCAN single point, 2 runs (70 atoms): 12 s (18 k-points) and 30 s (75 k-points) on 16 vCPUs (AMD EPYC).", "r²SCAN single point with band energies, 3 runs (70 atoms, 18 k-points): from 22 s (bands at 15 k-points) to 40 s (bands at 46 k-points) on 16 vCPUs, summing to 96 s.", "r²SCAN+SOC single point with band energies (70 atoms, 18 k-points, with a search for the band edges over many further k-points): 2.2 min on 16 vCPUs (AMD EPYC).", "Together these used 81 vCPU-minutes.", "Of these, the runs added for a study of the band edges with spin–orbit coupling (methods run: r²SCAN, r²SCAN+SOC) used 72 vCPU-minutes.", "A calculation may also rest on runs that weren't added for it."]}}